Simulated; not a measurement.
{"formula": "Ba2SiSe5", "space_group": "Cm", "property": "infrared spectrum", "method": {"name": "r²SCAN+rVV10, from the harmonic vibrations at Γ and the Born charges, with the response to a field in r²SCAN", "program": "dft", "known_error": "In our tests of r²SCAN on 200 measured infrared and Raman lines of 41 crystals, half of the frequencies were within 1.6% and nine in ten within 7%, soft ones worst, but no intensity was compared with a measurement."}, "notes": ["By symmetry, the optical modes are 12A′ + 9A″, seen in both Raman and infrared spectra.", "Only a few kinds of bond are examined in naming a mode's motion, so it may also stretch others.", "The lines are at their harmonic, transverse frequencies. Stability away from Γ wasn't calculated. Intensities are areas, averaged over directions and for a mole of the formula as it's written. A relative one has the largest as 100. Brackets give the direction of the field that is absorbed. Only the main shares of the kinetic energy are given.", "The remaining notes are on the crystal's structure and ground state.", "The gap in r²SCAN+rVV10 is typically 20 to 30% too narrow, by our tests."], "caution": "Some of these results are doubtful; see the notes after them.", "structure": {"cell": {"a": 8.641, "b": 10.476, "c": 7.072, "beta": 130.83}, "sites": [["Ba", "4b", 0, 0.2386, 0], ["Si", "2a", 0.1304, 0, 0.6521], ["Se", "2a", 0.3118, 0, 0.0674], ["Se", "2a", 0.3474, 0, 0.5579], ["Se", "2a", 0.6891, 0, 0.9431], ["Se", "4b", 0.4771, 0.3085, 0.5077]], "relaxed_in": "r²SCAN+rVV10", "starting_structure": "a calculated one from the Alexandria database"}, "values": {"infrared_active_lines": 21, "strongest_line_cm-1": 464, "its_intensity_km_per_mol": 286, "total_intensity_km_per_mol": 1387, "highest_polar_longitudinal_frequency_cm-1": 476, "lines": [{"frequency_cm-1": 36, "symmetry": "A″ (∥ b)", "relative_intensity": 5, "raman_active": true, "kinetic_energy": "Ba 54%, Se 46%"}, {"frequency_cm-1": 48, "symmetry": "A′ (⊥ b)", "relative_intensity": 16, "raman_active": true, "kinetic_energy": "Ba 49%, Se 49%"}, {"frequency_cm-1": 56, "symmetry": "A″ (∥ b)", "relative_intensity": 8, "raman_active": true, "kinetic_energy": "Se 52%, Ba 47%"}, {"frequency_cm-1": 59, "symmetry": "A′ (⊥ b)", "relative_intensity": 2, "raman_active": true, "kinetic_energy": "Se 68%, Ba 30%"}, {"frequency_cm-1": 65, "symmetry": "A′ (⊥ b)", "relative_intensity": 27, "raman_active": true, "kinetic_energy": "Ba 51%, Se 45%"}, {"frequency_cm-1": 67, "symmetry": "A″ (∥ b)", "relative_intensity": 0, "raman_active": true, "kinetic_energy": "Se 74%, Ba 26%", "motion": "turns SiSe₅ groups"}, {"frequency_cm-1": 87, "symmetry": "A″ (∥ b)", "relative_intensity": 4, "raman_active": true, "kinetic_energy": "Ba 59%, Se 41%"}, {"frequency_cm-1": 88, "symmetry": "A″ (∥ b)", "relative_intensity": 2, "raman_active": true, "kinetic_energy": "Se 86%"}, {"frequency_cm-1": 88, "symmetry": "A′ (⊥ b)", "relative_intensity": 60, "raman_active": true, "kinetic_energy": "Ba 52%, Se 45%"}, {"frequency_cm-1": 102, "symmetry": "A′ (⊥ b)", "relative_intensity": 4, "raman_active": true, "kinetic_energy": "Se 72%, Ba 26%", "motion": "bends SiSe₅ groups"}, {"frequency_cm-1": 109, "symmetry": "A″ (∥ b)", "relative_intensity": 48, "raman_active": true, "kinetic_energy": "Se 62%, Ba 38%"}, {"frequency_cm-1": 115, "symmetry": "A″ (∥ b)", "relative_intensity": 7, "raman_active": true, "kinetic_energy": "Se 77%, Ba 21%", "motion": "bends SiSe₅ groups"}, {"frequency_cm-1": 118, "symmetry": "A′ (⊥ b)", "relative_intensity": 11, "raman_active": true, "kinetic_energy": "Se 91%", "motion": "bends SiSe₅ groups"}, {"frequency_cm-1": 135, "symmetry": "A′ (⊥ b)", "relative_intensity": 14, "raman_active": true, "kinetic_energy": "Se 94%", "motion": "bends SiSe₅ groups"}, {"frequency_cm-1": 152, "symmetry": "A′ (⊥ b)", "relative_intensity": 7, "raman_active": true, "kinetic_energy": "Se 90%", "motion": "bends SiSe₅ groups"}, {"frequency_cm-1": 162, "symmetry": "A″ (∥ b)", "relative_intensity": 5, "raman_active": true, "kinetic_energy": "Se 91%", "motion": "bends SiSe₅ groups"}, {"frequency_cm-1": 228, "symmetry": "A′ (⊥ b)", "relative_intensity": 2, "raman_active": true, "kinetic_energy": "Se 98%", "motion": "stretches Si–Se symmetrically"}, {"frequency_cm-1": 266, "symmetry": "A′ (⊥ b)", "relative_intensity": 4, "raman_active": true, "kinetic_energy": "Se 100%", "motion": "stretches Se–Se"}, {"frequency_cm-1": 362, "symmetry": "A′ (⊥ b)", "relative_intensity": 88, "raman_active": true, "kinetic_energy": "Si 82%, Se 18%", "motion": "stretches Si–Se"}, {"frequency_cm-1": 446, "symmetry": "A′ (⊥ b)", "relative_intensity": 73, "raman_active": true, "kinetic_energy": "Si 84%, Se 16%", "motion": "stretches Si–Se antisymmetrically"}, {"frequency_cm-1": 464, "symmetry": "A″ (∥ b)", "relative_intensity": 100, "raman_active": true, "kinetic_energy": "Si 85%, Se 15%", "motion": "stretches Si–Se antisymmetrically"}]}, "ground_state": {"method": "r²SCAN+rVV10", "program": "dft", "energy_above_hull_meV_per_atom": 88, "magnetic_order": "none"}, "notes_on_the_results": {"notes": ["The second strongest line, at 362 cm⁻¹, is 88% as strong as the strongest, so a small error could make them change places.", "The Born charges, as means over directions and each element's atoms, are 2.81 for Ba, 2.21 for Si and −1.57 for Se. A line's dipole needn't follow from the mean Born charges, since their principal values run from −2.48 to −0.14 for Se."]}, "run_times": {"this_property": ["r²SCAN+rVV10 finite-difference Γ-point phonons with their ground state (8 atoms, 90 k-points): 3.2 min on 16 vCPUs (Intel Xeon).", "r²SCAN DFPT permittivity and Born charges with their ground state (8 atoms, 90 k-points, further k-points of its own for the field's response): 50 s on 16 vCPUs (Intel Xeon).", "Together these used 65 vCPU-minutes."]}}